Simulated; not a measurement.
{"formula": "Na5AgBr6", "space_group": "C2/m", "property": "relaxed structure and formation energy", "method": {"name": "r²SCAN+rVV10", "program": "dft"}, "notes": ["A learned potential took the relaxation's first steps, and DFT finished it. No distortion of lower symmetry was looked for, except any that an order of spins or orbitals brings, so the crystal may be unstable against one.", "The hull is built from a list of measured and predicted phases of these elements, in the same method. Most of those were relaxed by a learned potential and then loosely by DFT, which in a few left the potential's cell as it was.", "In our tests the cohesive energies of 22 transition metals missed by 0.4 eV per atom on average, and a compound carries its elements' errors in proportion.", "A label such as Na1 counts that element's sites, in the structure's order.", "The formation energy is relative to bcc Na, fcc Ag and solid Br₂.", "Our list of phases has no other structure of this formula, so none was compared.", "r²SCAN+rVV10 puts Cu's and Ag's filled d levels too high, so such a compound's gap is typically 1 to 2 eV too narrow, and can close."], "structure": {"cell": {"a": 7.186, "b": 12.45, "c": 7.185, "beta": 109.44}, "sites": [["Na", "2a", 0, 0, 0], ["Na", "4g", 0, 0.3338, 0], ["Na", "4h", 0, 0.1668, 0.5], ["Ag", "2d", 0, 0.5, 0.5], ["Br", "4i", 0.2525, 0, 0.747], ["Br", "8j", 0.248, 0.3349, 0.7486]], "relaxed_in": "r²SCAN+rVV10", "before_relaxation": {"source": "a calculated one from the Alexandria database", "space_group": "C2/m", "cell": {"a": 7.351, "b": 12.724, "c": 7.351, "beta": 109.59}, "sites": [["Na", "2a", 0, 0, 0], ["Na", "4g", 0, 0.3347, 0], ["Na", "4h", 0, 0.1667, 0.5], ["Ag", "2d", 0, 0.5, 0.5], ["Br", "4i", 0.2528, 0, 0.7462], ["Br", "8j", 0.2471, 0.3355, 0.7482]]}}, "values": {"formation_energy_eV_per_atom": -1.566, "energy_above_hull_meV_per_atom": 7, "cohesive_energy_eV_per_atom": 3.04, "band_gap_eV": 3.49, "gap_is_direct": false, "least_direct_gap_eV": 3.65, "density_g_per_cm3": 3.85, "volume_Å3_per_atom": 25.25, "magnetic_order": "none", "dimensions_of_bonding": 3, "is_polar": false, "nearest_neighbours_Å": {"Ag–Br": 2.9, "Na–Br": 2.93}, "neighbours": {"Na1": "6 Br (4 at 2.93 and 2 at 2.96 Å) [NaBr₆ octahedron]", "Na2": "6 Br (4 at 2.93 and 2 at 2.96 Å) [NaBr₆ octahedron]", "Na3": "6 Br (2 at 2.93 and 4 at 2.94 Å) [NaBr₆ octahedron]", "Ag": "6 Br (2 at 2.90 and 4 at 2.91 Å) [AgBr₆ octahedron]", "Br1": "1 Ag at 2.90 Å and 5 Na (4 at 2.93 and 1 at 2.96 Å)", "Br2": "1 Ag at 2.91 Å and 5 Na (2 at 2.93, 2 at 2.94 and 1 at 2.96 Å)"}, "lowest_mixture_of_other_formulas": [{"formula": "NaBr", "space_group": "Fm-3m", "share_of_atoms": 0.833, "formation_energy_eV_per_atom": -1.8, "structure_is_from": "the Materials Project"}, {"formula": "AgBr", "space_group": "Fm-3m", "share_of_atoms": 0.167, "formation_energy_eV_per_atom": -0.436, "structure_is_from": "the Materials Project"}], "energy_above_that_mixture_meV_per_atom": 7}, "notes_on_the_results": {"notes": ["Through their 6 Br, Na1 and Na2 each share edges with 10 Na and 2 Ag, and corners with 4 Na (Na–Br–Na 179°) and 2 Ag. Through its 6 Br, Na3 shares edges with 9 Na and 3 Ag, and corners with 6 Na (Na–Br–Na 179°). Through its 6 Br, Ag shares edges with 12 Na, and corners with 6 Na.", "The relaxed crystal is itself among the listed phases, one from Alexandria.", "No moments survive from a start with parallel spins.", "The band gap is indirect, from the zone-boundary point k = (0, 1, 0) to Γ. The least direct gap lies at Γ. Here k is in the reciprocal axes of the conventional cell."], "on_the_method": {"known_error": "On compounds with a large volume per atom in our tests, it missed measured formation enthalpies by 0.06 eV per atom and volumes by 1.7% on average. Its competing phases and elements may have used any of our builds. Put on one zero, their energies agreed within 0.13 meV per atom in nine of ten, but about one magnetic run in fifty ended in another state."}}, "run_times": {"relaxation_and_ground_state": ["The learned potential PET-MAD, first guess at the structure, which DFT may not use (12 atoms): 9 s on 4 vCPUs (AMD EPYC).", "r²SCAN+rVV10 single point (12 atoms, 36 k-points, spin-polarised): 8 s on 4 vCPUs (AMD EPYC).", "r²SCAN+rVV10 single point (12 atoms, 135 k-points): 7 s on 16 vCPUs (Intel Xeon).", "r²SCAN+rVV10 relaxation (12 atoms, 36 k-points, 5 steps): 10 s on 16 vCPUs (Intel Xeon).", "r²SCAN+rVV10 single point with band energies (12 atoms, 36 k-points, bands at 79 k-points): 8 s on 16 vCPUs (Intel Xeon).", "r²SCAN+rVV10 single point with band energies (12 atoms, 36 k-points, bands at 10 k-points): 11 s on 4 vCPUs (Intel Xeon).", "Together these used 8.5 vCPU-minutes."]}}